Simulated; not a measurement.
{"formula": "Ca3Cu2Al9", "space_group": "Immm", "property": "optical response and colour of a metal", "method": {"name": "r²SCAN", "program": "dft", "known_error": "In our tests on 21 metals, its reflectance near 633 nm missed the measured one by 4 percentage points in the median, but by 19 to 28 in copper, TiN and AuAl₂, and in an earlier test by 38 in VN."}, "notes": ["The spectrum is that of independent particles, without local fields or spin–orbit coupling. The free electrons' damping isn't calculated, but taken as 0.1 eV. The transitions between bands are smeared by 0.1 eV, and their lifetimes, which would smooth peaks and dips, are left out.", "A reflectance is a flat surface's at normal incidence, and the colour is that of its mirror reflection in daylight. They and ε are means over polarisations. The film is free-standing and has that mean ε, and the sunlight is AM1.5G. The sphere is far smaller than the wavelength, and a value for a range is a mean over photon energy. The dip is the lowest clear local minimum from 390 to 750 nm, and its place is only rough.", "The lowest plasmon is taken as the first energy at which ε₁ rises through zero with an ε₂ under 2, or under 5 if that zero is sharp. The strongest peak of energy loss can lie far higher. Over 8 eV ε₁ often grazes zero, so the plasmon can be many eV wide, and another zero could have counted. Its energy hasn't been tested against measurement."], "values": {"unscreened_plasma_energy_of_free_electrons_eV": 4.4, "least_unscreened_plasma_energy_over_polarisations_eV": 3.66, "polarisation_of_plasmon_and_onset": "along a", "lowest_plasmon_eV": 13.85, "interband_onset_eV": null, "reflectance_percent": {"450 nm": 61, "550 nm": 58, "633 nm": 61, "650 nm": 61}, "permittivity_at_633_nm": {"ε1": -4.2, "ε2": 26}, "dip_in_reflectance": {"wavelength_nm": 750, "reflectance_percent": 57}, "interband_ε2": {"0.5 eV": 45, "0.75 eV": 45, "1 eV": 40, "1.25 eV": 36, "1.5 eV": 25, "2 eV": 25, "3 eV": 17, "5 eV": 5.0}, "plasmonic_quality_−ε1/ε2_at_633_nm": 0.16, "colour_CIELAB": {"L*": 81, "a*": 3, "b*": -2, "C*": 3}, "sunlight_absorbed_by_an_opaque_piece_percent": 37, "daylight_through_a_10_nm_film_percent": 19, "width_of_hyperbolic_range_eV": 0.0, "absorption_of_a_small_sphere_in_water_um2_per_um3": {"400 to 700 nm": 12, "700 to 1350 nm": 4.7}, "mean_interband_ε2_from_800_to_2500_nm": 38}, "structure": {"cell": {"a": 4.301, "b": 10.08, "c": 12.365}, "sites": [["Ca", "2a", 0, 0, 0], ["Ca", "4i", 0, 0, 0.3094], ["Cu", "4h", 0, 0.2119, 0.5], ["Al", "2d", 0.5, 0, 0.5], ["Al", "8l", 0, 0.2819, 0.1242], ["Al", "8l", 0, 0.3644, 0.3391]], "relaxed_in": "r²SCAN", "starting_structure": "a calculated one from the Alexandria database"}, "ground_state": {"method": "r²SCAN", "program": "dft", "energy_above_hull_meV_per_atom": 65, "magnetic_order": "none"}, "notes_on_the_results": {"notes": ["The free electrons' plasma energy is 4.40 eV (4.9 along a, 4.6 along b and 3.7 along c). The plasmon is given for light polarised along a, where the crystal conducts best. That polarisation's ε₁ first rises through zero at 1.47 eV, but with an ε₂ of 20 that is too damped to count as a plasmon. The lowest zero that is sharp, or has little loss, is the plasmon at 13.85 eV.", "For light polarised along a, the ε₂ of the transitions between bands is already over 1 at 0.3 eV, the lowest energy that is looked at, so no onset is given. A clear window, in which it stays under 1 just above the plasmon, is looked for only where the plasmon lies under 5 eV.", "At 633 nm, by axis, ε is 0.77 + 29i along a, −6.9 + 18i along b and −6.4 + 32i along c. Depending on the polarisation, it reflects 59% along a, 61% along b and 65% along c, a contrast of 6 points.", "The absorption of a small sphere of it in water has no strong, clear peak between 0.5 and 5 eV, but rises to 94 μm² per μm³ by 5 eV. The sphere's plasmon needs ε₁ near −3.5 and a small ε₂.", "From 0.58 eV to 1.16 eV, ε₁ is negative for one polarisation and positive for another, and that is the widest of several such stretches. But to count as hyperbolic it has to be larger in size than ε₂ in both, and no such range is 0.05 eV wide. Within that stretch it comes nearest at 0.72 eV, where ε is −25 + 40i along a, −31 + 60i along b and 15 + 51i along c."]}, "run_times": {"this_property": ["r²SCAN single point with independent-particle optics (14 atoms, 288 k-points, 144-point k-mesh for the optics, 143 bands, k·p interpolation between the k-points): 41 s on 16 vCPUs (AMD EPYC)."]}}